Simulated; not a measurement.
{"formula": "La5Ti4O15", "space_group": "P-3c1", "property": "relaxed structure and formation energy", "method": {"name": "r²SCAN", "program": "dft", "known_error": "On oxides and halides in our tests, it missed measured formation enthalpies by 0.07 eV per atom and volumes by 1% on average. Its competing phases and elements may have used any of our builds. Put on one zero, their energies agreed within 0.13 meV per atom in nine of ten, but about one magnetic run in fifty ended in another state."}, "notes": ["The hull is built from a list of measured and predicted phases of these elements, in the same method. Most of those were relaxed by a learned potential and then loosely by DFT, which in a few left the potential's cell as it was.", "In our tests the cohesive energies of 22 transition metals missed by 0.4 eV per atom on average, and a compound carries its elements' errors in proportion.", "The states at the Fermi level are averaged over about 0.1 eV.", "A label such as La1 counts that element's sites, in the structure's order.", "The formation energy is relative to double hcp La, ω-Ti (lower in r²SCAN than its usual form) and O₂ molecules.", "A real form can lie above another if it is made at high pressure or temperature. DFT can also misrank two forms, as r²SCAN puts rutile above anatase, and hcp Co above bcc.", "Without a U, r²SCAN can turn an insulating oxide or halide with moments into a metal.", "r²SCAN can give a metal moments that are too large, or that the real one lacks, and can choose the wrong order."], "caution": "Some of these results are doubtful; see the notes after them.", "structure": {"cell": {"a": 5.526, "c": 22.25}, "sites": [["La", "2b", 0, 0, 0], ["La", "4d", "1/3", "2/3", 0.1087], ["La", "4d", "1/3", "2/3", 0.2865], ["Ti", "4c", 0, 0, 0.1581], ["Ti", "4d", "1/3", "2/3", 0.4489], ["O", "6e", 0.5, 0, 0], ["O", "12g", 0.1271, 0.3446, 0.1968], ["O", "12g", 0.1303, 0.3276, 0.9003]], "relaxed_in": "r²SCAN", "before_relaxation": {"source": "a measured one from the Crystallography Open Database", "space_group": "P-3c1", "cell": {"a": 5.575, "c": 21.994}, "sites": [["La", "2b", 0, 0, 0], ["La", "4d", "1/3", "2/3", 0.1077], ["La", "4d", "1/3", "2/3", 0.2872], ["Ti", "4c", 0, 0, 0.1596], ["Ti", "4d", "1/3", "2/3", 0.4477], ["O", "6e", 0.5, 0, 0], ["O", "12g", 0.076, 0.327, 0.1994], ["O", "12g", 0.164, 0.331, 0.9052]]}}, "values": {"formation_energy_eV_per_atom": -3.595, "energy_above_hull_meV_per_atom": 36, "cohesive_energy_eV_per_atom": 6.97, "band_gap_eV": 0.0, "states_at_fermi_level_per_eV_per_atom": 0.14, "unenhanced_sommerfeld_coefficient_mJ_per_K2_per_mol_of_atoms": 0.32, "density_g_per_cm3": 6.36, "volume_Å3_per_atom": 12.26, "magnetic_order": "ferromagnetic", "kind_of_order_is_decided_in_this_method": false, "net_moment_μB_per_formula_unit": 1.0, "dimensions_of_bonding": 3, "is_polar": false, "nearest_neighbours_Å": {"Ti–O": 1.88, "La–O": 2.51}, "neighbours": {"La1": "12 O (6 at 2.72 and 6 at 2.76 Å) [LaO₁₂ cuboctahedron]", "La2": "12 O (6 at 2.51 to 2.59 and 6 at 2.90 to 2.95 Å) [LaO₁₂ cuboctahedron]", "La3": "12 O (6 at 2.53 to 2.54 and 6 at 3.01 to 3.04 Å) [LaO₁₂ anticuboctahedron]", "Ti1 and Ti2": "6 O at 1.88 to 2.05 Å [TiO₆ octahedron, angles 84 to 101°]", "O1 and O3": "2 Ti at 1.96 to 2.05 Å (168 to 180° apart) and 4 La at 2.59 to 3.01 Å", "O2": "1 Ti at 1.88 Å and 4 La (3 at 2.51 to 2.54 and 1 at 3.04 Å)"}, "shortest_distances_of_other_pairs_Å": {"La–Ti": 3.37, "La–La": 3.58, "Ti–Ti": 3.92}, "lowest_mixture_of_other_formulas": [{"formula": "La5Ti5O17", "space_group": "P2_1/c", "share_of_atoms": 0.562, "formation_energy_eV_per_atom": -3.624}, {"formula": "La2TiO5", "space_group": "Pnma", "share_of_atoms": 0.333, "formation_energy_eV_per_atom": -3.678, "structure_is_from": "the Materials Project"}, {"formula": "LaTiO3", "space_group": "Pnma", "share_of_atoms": 0.104, "formation_energy_eV_per_atom": -3.521, "structure_is_from": "the Materials Project"}], "energy_above_that_mixture_meV_per_atom": 36}, "measured": ["Measured at 293 K: a = 5.575 Å and c = 21.994 Å (European Journal of Solid State and Inorganic Chemistry 30, 521, 1993; COD 4030520). The relaxed volume is 0.6% smaller. In the measured cell, the relaxed fractional coordinates put every atom within 0.26 Å of its measured place. One La atom's 6 nearest O in the measured crystal lie at a mean of 2.45 Å, and in the relaxed one the same atoms lie at a mean of 2.54 Å. Either the calculation or the measurement may be at fault, since published coordinates are often much less sure than the cell.", "Measured: volume 12.33 Å³/atom (293 K, diffraction)."], "notes_on_the_results": {"notes": ["DFT reaches this structure both by itself and after a learned potential has taken the relaxation's first steps. No distortion of lower symmetry was looked for, except any that an order of spins or orbitals brings, so the crystal may be unstable against one.", "Through its 12 O, La1 shares faces with 6 La and 8 Ti, and corners with 12 La. Through its 12 O, La2 shares faces with 7 La and 7 Ti, and corners with 9 La. Through its 12 O, La3 shares faces with 7 La and 4 Ti, and corners with 9 La and 3 Ti. Through its 6 O, Ti1 shares faces with 7 La, and corners with 3 La and 3 Ti (Ti–O–Ti 168°). Through its 6 O, Ti2 shares faces with 8 La, and corners with 6 Ti (Ti–O–Ti 168 to 180°).", "Another structure of this formula, one built by analogy with a form of BaLa₄Ti₄O₁₅, in space group P-3c1 too but with its atoms arranged differently, lies 32 meV per atom below the crystal. That structure has a formation energy of −3.627 eV per atom and 12.3 Å³ per atom, and is listed with 48 atoms in its primitive cell. On its own mesh of k-points, that structure's gap is zero in r²SCAN (a full calculation may find another magnetic order, and a gap that differs by about 1 eV).", "The relaxed crystal is itself among the listed phases, one from the Materials Project, and the Materials Project or the COD lists a sample in its space group.", "The magnetic order is undecided, since the lowest states are too close to rank with confidence.", "The Ti ions lie on a symmetry axis and, by a rough count from the net moment, may have their d level partly filled, and no run started from a Jahn–Teller distortion that alternates from ion to ion. So r²SCAN could have missed a gap that needs such a distortion, or an order of the orbitals or charges.", "Its Fermi level lies about 0.3 eV above a gap of about 3.1 eV, with 2 electrons between them for every 48 atoms. A functional without exact exchange, or a high symmetry, can spread out a carrier that the real crystal traps."]}, "run_times": {"relaxation_and_ground_state": ["The learned potential PET-MAD, first guess at the structure, which DFT may not use (48 atoms): 15 s on 4 vCPUs (Intel Xeon).", "r²SCAN single point, 15 runs: from 8 s (48 atoms, 36 k-points, light settings) to 76 s (96 atoms, 18 k-points, spin-polarised, light settings) on 16 vCPUs (AMD EPYC), summing to 7.1 min.", "r²SCAN relaxation, 2 runs (48 atoms, spin-polarised): 42 s (36 k-points, 8 steps) and 85 s (98 k-points, 9 steps) on 16 vCPUs (AMD EPYC).", "r²SCAN single point with band energies, 2 runs (48 atoms, 225 k-points, spin-polarised): 55 s (bands at 14 k-points) and 91 s (bands at 71 k-points) on 16 vCPUs (AMD EPYC).", "Together these used 3.1 vCPU-hours."]}}